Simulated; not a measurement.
{"formula": "Ba2CuAu3Sb4", "space_group": "P-4m2", "property": "Bader charges", "method": {"name": "r²SCAN+rVV10, with Bader's analysis of the density", "program": "our DFT code", "known_error": "In our tests on over 100 crystals, our DFT code's and VASP's mean charges of an element differed by 0.01 e in the median, and by about 0.3 e at most, in perchlorates, where our DFT code's match a calculation with all the electrons."}, "notes": ["Sites are numbered by element in the order of the structure's list, and are given only where an element's atoms differ by 0.05 e or more.", "A Bader charge is not an oxidation state: in a salt it's usually smaller, and in an alloy it also counts how the atoms share the space.", "Our own script averages the atoms' charges, and gives any maximum of the density on a bond between two like atoms of a non-metal or metalloid to those atoms.", "Electrons between the atoms, as in an electride, count as an atom's unless the density has a maximum there.", "The values leave out spin–orbit coupling."], "structure": {"cell": {"a": 4.816, "c": 11.097}, "sites": [["Ba", "2g", 0, 0.5, 0.2391], ["Cu", "1a", 0, 0, 0], ["Au", "1b", 0.5, 0.5, 0], ["Au", "2g", 0, 0.5, 0.6341], ["Sb", "1c", 0.5, 0.5, 0.5], ["Sb", "1d", 0, 0, 0.5], ["Sb", "2g", 0, 0.5, 0.8779]], "relaxed_in": "r²SCAN+rVV10", "starting_structure": "a calculated one from the Alexandria database"}, "values": {"mean_charges_e": {"Ba": 1.33, "Cu": -0.01, "Au": -0.78, "Sb": -0.08}, "charges_of_unlike_sites_e": {"Au1": -0.71, "Au2": -0.81, "Sb1": 0.07, "Sb2": 0.07, "Sb3": -0.22}, "mean_basin_volumes_Å3": {"Ba": 26.7, "Cu": 17.3, "Au": 26.1, "Sb": 27.1}}, "ground_state": {"method": "r²SCAN+rVV10", "program": "our DFT code", "energy_above_hull_meV_per_atom": 28, "magnetic_order": "none"}, "run_times": {"this_property": ["Our DFT code, r²SCAN+rVV10 single point with Bader charges (10 atoms, 384 k-points): 64 s on 4 vCPUs (AMD EPYC)."]}}